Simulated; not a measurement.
{"formula": "Mn2Co2NiPtAl2", "space_group": "P-4m2", "property": "optical response and colour of a metal", "method": {"name": "r²SCAN", "program": "dft", "known_error": "In our tests on 21 metals, its reflectance near 633 nm missed the measured one by 4 percentage points in the median, but by 19 to 28 in copper, TiN and AuAl₂, and in an earlier test by 38 in VN."}, "notes": ["The spectrum is that of independent particles, without local fields or spin–orbit coupling. The free electrons' damping isn't calculated, but taken as 0.1 eV. The transitions between bands are smeared by 0.1 eV, and their lifetimes, which would smooth peaks and dips, are left out.", "A reflectance is a flat surface's at normal incidence, and the colour is that of its mirror reflection in daylight. They and ε are means over polarisations. The film is free-standing and has that mean ε, and the sunlight is AM1.5G. The sphere is far smaller than the wavelength, and a value for a range is a mean over photon energy. The dip is the lowest clear local minimum from 390 to 750 nm, and its place is only rough.", "These are the figures of the magnetic order that is given, and can change much with that order. The plasma energy and colour can be far off if the moments are false.", "The lowest plasmon is taken as the first energy at which ε₁ rises through zero with an ε₂ under 2, or under 5 if that zero is sharp. The strongest peak of energy loss can lie far higher. Over 8 eV ε₁ often grazes zero, so the plasmon can be many eV wide, and another zero could have counted. Its energy hasn't been tested against measurement.", "The remaining notes are on the crystal's structure and ground state.", "r²SCAN puts the magnetic metals Cr, Fe and Co too low in energy beside many of their compounds, so one that has been made can seem unstable, most of all where that element is among its competing phases.", "r²SCAN can give a metal moments that are too large, or that the real one lacks, and can choose the wrong order."], "values": {"unscreened_plasma_energy_of_free_electrons_eV": 5.08, "polarisation_of_plasmon_and_onset": "none, as they are those of the mean ε", "lowest_plasmon_eV": 16.85, "interband_onset_eV": null, "reflectance_percent": {"450 nm": 43, "550 nm": 50, "633 nm": 46, "650 nm": 44}, "permittivity_at_633_nm": {"ε1": 12, "ε2": 17}, "dip_in_reflectance": {"wavelength_nm": 440, "reflectance_percent": 42}, "interband_ε2": {"0.5 eV": 19, "0.75 eV": 9.8, "1 eV": 7.1, "1.25 eV": 7.4, "1.5 eV": 8.7, "2 eV": 18, "3 eV": 15, "5 eV": 7.3}, "colour_CIELAB": {"L*": 75, "a*": -4, "b*": 4, "C*": 6}, "sunlight_absorbed_by_an_opaque_piece_percent": 49, "daylight_through_a_10_nm_film_percent": 24, "width_of_hyperbolic_range_eV": 0.0, "absorption_of_a_small_sphere_in_water_um2_per_um3": {"400 to 700 nm": 12, "700 to 1350 nm": 9.4}, "mean_interband_ε2_from_800_to_2500_nm": 9.3}, "structure": {"cell": {"a": 4.127, "c": 5.878}, "sites": [["Mn", "2g", 0, 0.5, 0.2367], ["Co", "1a", 0, 0, 0], ["Co", "1c", 0.5, 0.5, 0.5], ["Ni", "1b", 0.5, 0.5, 0], ["Pt", "1d", 0, 0, 0.5], ["Al", "2g", 0, 0.5, 0.7569]], "relaxed_in": "r²SCAN", "starting_structure": "a calculated one from the Open Quantum Materials Database"}, "ground_state": {"method": "r²SCAN", "program": "dft", "energy_above_hull_meV_per_atom": 8, "magnetic_order": "ferromagnetic"}, "notes_on_the_results": {"notes": ["The free electrons' plasma energy is 5.08 eV (5.0 across c and 5.1 along c). The mean ε₁ first rises through zero at 1.28 eV, but with an ε₂ of 8.7 that is too damped to count as a plasmon. The lowest zero that is sharp, or has little loss, is the plasmon at 16.85 eV.", "Up to 8 eV, the mean ε₂ of the transitions between bands has a local peak of 20 at 2.2 eV. It is already over 1 at 0.3 eV, the lowest energy that is looked at, so no onset is given. A clear window, in which it stays under 1 just above the plasmon, is looked for only where the plasmon lies under 5 eV.", "At 633 nm, depending on the polarisation, it reflects 45% across c and 48% along c, a contrast of 3 points.", "Between 0.5 and 5 eV, a small sphere of it in water absorbs with its most prominent peak at 1.21 eV, where its cross-section for each volume is 15 μm² per μm³ and ε is −1.9 + 8.0i for the polarisation that absorbs most. By 5 eV that cross-section has risen further, to 63. The sphere's plasmon needs ε₁ near −3.5 and a small ε₂.", "From 2.25 eV to 2.38 eV, ε₁ is negative for one polarisation and positive for another, and that is the widest of several such stretches. But to count as hyperbolic it has to be larger in size than ε₂ in both, and no such range is 0.05 eV wide. Within that stretch it comes nearest at 2.32 eV, where ε is 6.4 + 19i across c and −1.1 + 17i along c."]}, "run_times": {"this_property": ["r²SCAN single point with independent-particle optics (8 atoms, 864 k-points, 125 bands, k·p interpolation between the k-points, spin-polarised): 5.0 min on 4 vCPUs (AMD EPYC)."]}}